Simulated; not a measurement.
{"layers_of": "NH2", "formula": "H2N", "series": "Only the coverage changes.", "face": "NiAl(100)", "about": "Part of a network of reactions for the thermal atomic layer deposition of NiAl on itself. The slab was cut from the crystal at rev-vdW-DF2's lattice (a = 2.881 Å), and is 8.6 Å thick, with its lowest 57% of atoms held and Al outermost. In rev-vdW-DF2 its surface energy is 26% above that of the lowest face that was tried, (110), at chemical potentials midway between those of the film's equilibria with its two neighbouring solids. In rev-vdW-DF2's tests of this slab with Cl, CO and an adatom, a finer k-mesh than the energies' moved an energy of adsorption by up to 0.02 eV (1.4%), a wider cell (where the site was the same) by 0.007 eV (0.4%), and more held layers by 0.03 eV (1.9%), where the percentages are of those energies' mean size.", "method": "Plane-wave PAW DFT in our DFT code. rev-vdW-DF2 made the structures and vibrations, from starts that learned potentials proposed, and r²SCAN+rVV10, optB88-vdW and RPBE are single points on those structures. optB88-vdW is close kin to rev-vdW-DF2, so their agreement shows little. RPBE has no dispersion, so it binds large fragments too weakly, to the slab and to each other. A star marks what is adsorbed. Energies are electronic, with no zero-point energy unless they say so. PET-MAD ran with D3 dispersion. The slab is Al48Ni36, with its lowest 48 atoms held, in a cell of 1.00 nm² by 25 Å, with a dipole correction. Its k-mesh is 2×2 shifted for structures and 3×3 shifted for energies, which are extrapolated from a Gaussian smearing of 0.2 eV. Each energy had a search for lower electronic states. rev-vdW-DF2's also tested for a magnet, and the other methods have spin only where it found one. Each layer is the lowest that was found with every copy whole and touching the slab, and with no atom of the slab over about 1.8 Å from its site. It has to repeat with the cell, so an order that doesn't fit is missed. Copies may not come within bonding distance, of about 1.25 single bonds, except by metal, Si or B atoms, or as bare P. Nothing here tests a layer against breaking up, or against a compound of the film.", "known_errors": ["Against 9 binding energies of H, O and small molecules on Ru, Rh and Ir, derived from measurements, the mean absolute error was 0.33 eV (29% of the mean size) in rev-vdW-DF2, 0.49 (43%) in r²SCAN+rVV10, 0.33 (29%) in optB88-vdW and 0.29 (25%) in RPBE. In rev-vdW-DF2, all of them were too strong. RPBE's error is mostly that of NH₃ and two alkanes, which it binds too weakly or not at all. In rev-vdW-DF2, 7 differences between them of over 0.2 eV (0.61 on average) were 25% off, and 100% had the right sign. So rev-vdW-DF2 missed our pass mark (0.2 eV and 25%, with differences under 50% off and 85% right in sign). Trends between faces are barely tested. No measured case had a halogen, a precursor or a large ligand, or was on Mo or a compound.", "Against the 7 densest layers seen in vacuum on Ru and Rh, the mean absolute error was 0.10 of a layer (17% of the mean size) in rev-vdW-DF2, 0.14 (23%) in r²SCAN+rVV10, 0.10 (17%) in optB88-vdW and 0.08 (14%) in RPBE. Ours end where one more molecule binds by under 30 kT, partly at assumed temperatures, and Cl's and Br's were 56% and 31% too dense in rev-vdW-DF2, though slow sticking may limit the measured ones. Against 2 measured falls of binding with coverage on Ru, the mean absolute error was 0.18 eV (41% of the mean size) in rev-vdW-DF2, 0.15 (34%) in r²SCAN+rVV10, 0.18 (40%) in optB88-vdW and 0.07 (16%) in RPBE. So rev-vdW-DF2 met our pass mark (20% in the layers, and 0.2 eV and 50% in the falls). No measured case was of a large ligand, or on Mo or a compound.", "For 42 random fragments and faces, a search twice as long from another seed differed by 0.010 eV a copy on average over 216 counts (4% of their mean change with coverage), and 0.24 at worst, where no atom of the slab had moved by over 0.8 Å. Where one had, it was 0.037 eV a copy on average over 69 counts (11% of their mean change with coverage), and 0.23 at worst.", "In 54 random cases with no spin in the narrower cells, VASP's r²SCAN+rVV10 gave the changes in a copy's mean energy with coverage within 0.011 eV of this program's on average (2.4% of their mean size), and 0.05 eV at worst."], "search": "At each count the learned potential PET-MAD began 64 to 96 relaxations, of ordered and random arrangements and of changes to the lowest. Another learned potential also ranked the lowest, with short anneals. DFT relaxed up to 4 of each count, and a lower one may exist.", "reaction": "NH3(g) → NH2* + 0.5 H2(g)", "how_to_read": "A further copy's energy is the mean for those added since the row before. Structures have z from the clean slab's highest atom. Distances between copies leave out H. Only the last listed copy vibrates, with everything else still, and it needn't be a typical one.", "clean_face_in_rev-vdW-DF2": {"sides_Å": [[10.39, 0.0], [-3.99, 9.59]], "repeats_of_its_smallest_cell": 12, "work_function_eV": 4.22, "highest_atoms_Å": "Ni 2.40 8.79 -1.36; Ni 4.79 7.19 -1.37; Ni 7.19 5.59 -1.36; Ni -1.60 7.99 -1.37; Ni 0.80 6.39 -1.37; Ni 3.20 4.79 -1.37; Ni 5.59 3.20 -1.37; Ni 7.99 1.60 -1.36; Ni -0.80 4.00 -1.36; Ni 1.60 2.40 -1.36; Ni 3.99 0.80 -1.37; Ni 0.00 0.00 -1.37; Al 2.80 6.79 0.00; Al 5.19 5.19 0.00; Al 7.59 3.59 0.00; Al -1.20 5.99 0.00; Al 1.20 4.40 0.00; Al 3.60 2.80 0.00; Al 5.99 1.20 0.00; Al 4.39 9.19 0.00; Al -0.40 2.00 0.00; Al 2.00 0.40 0.00; Al 0.40 8.39 0.00; Al 6.79 7.59 0.00"}, "layers": [{"copies": 1, "per_nm²": 1.0, "each_further_copy_eV": {"rev-vdW-DF2": -1.77, "r²SCAN+rVV10": -1.9, "optB88-vdW": -1.84, "RPBE": -1.36, "range": "0.54 eV, 31% of their mean size (0.13 eV without RPBE)", "signs": "agree"}, "in_rev-vdW-DF2": {"copies_by_their_bonds": {"N to 2 Al": 1}, "bonds_to_the_slab_Å": {"N–Al": "2.00"}, "mean_bader_charge_e": -0.89, "work_function_eV": 3.86, "largest_move_of_a_slab_atom_Å": 0.15, "the_last_copy's_wavenumbers_cm-1": "190 314 451 584 804 806 1470 3292 3382", "structure_Å": "N 2.80 1.60 1.52; H 2.10 2.06 2.12; H 3.50 1.13 2.11"}}, {"copies": 4, "per_nm²": 4.0, "each_further_copy_eV": {"rev-vdW-DF2": -1.5, "r²SCAN+rVV10": -1.59, "optB88-vdW": -1.57, "RPBE": -1.07, "range": "0.52 eV, 36% of their mean size (0.09 eV without RPBE)", "signs": "agree"}, "mean_of_all_copies_eV": {"rev-vdW-DF2": -1.57, "r²SCAN+rVV10": -1.67, "optB88-vdW": -1.64, "RPBE": -1.14}, "in_rev-vdW-DF2": {"copies_by_their_bonds": {"N to 2 Al": 4}, "bonds_to_the_slab_Å": {"N–Al": "1.96 to 2.05"}, "to_the_nearest_other_copy_Å": "3.14 to 4.58", "mean_bader_charge_e": -0.91, "work_function_eV": 2.97, "largest_move_of_a_slab_atom_Å": 0.27, "the_last_copy's_wavenumbers_cm-1": "173 315 439 559 777 792 1475 3278 3375", "structure_Å": "N -0.42 7.20 1.48; H 0.24 6.74 2.11; H -1.15 7.66 2.05; N 4.72 2.05 1.49; H 4.24 1.40 2.12; H 5.19 2.78 2.05; N 9.26 0.87 1.57; H 8.63 1.36 2.22; H 10.00 0.41 2.12; N 3.53 7.83 1.57; H 4.23 7.34 2.14; H 2.84 8.24 2.20"}}, {"copies": 6, "per_nm²": 6.0, "each_further_copy_eV": {"rev-vdW-DF2": -1.12, "r²SCAN+rVV10": -1.15, "optB88-vdW": -1.2, "RPBE": -0.65, "range": "0.55 eV, 53% of their mean size (0.08 eV without RPBE)", "signs": "agree"}, "mean_of_all_copies_eV": {"rev-vdW-DF2": -1.42, "r²SCAN+rVV10": -1.5, "optB88-vdW": -1.49, "RPBE": -0.98}, "in_rev-vdW-DF2": {"copies_by_their_bonds": {"N to 2 Al": 6}, "bonds_to_the_slab_Å": {"N–Al": "2.00 to 2.06"}, "to_the_nearest_other_copy_Å": "3.19", "mean_bader_charge_e": -0.91, "work_function_eV": 2.71, "largest_move_of_a_slab_atom_Å": 0.21, "the_last_copy's_wavenumbers_cm-1": "178 305 421 556 784 793 1471 3263 3356", "structure_Å": "N 2.88 1.73 1.50; H 3.58 1.28 2.11; H 2.20 2.20 2.11; N 1.91 5.46 1.50; H 2.60 4.99 2.11; H 1.21 5.91 2.11; N -2.88 8.66 1.50; H -3.58 9.11 2.11; H -2.20 8.19 2.11; N 3.68 8.12 1.50; H 4.38 7.67 2.11; H 3.00 8.59 2.11; N 8.47 4.92 1.50; H 9.17 4.47 2.11; H 7.79 5.39 2.11; N 6.70 2.27 1.50; H 7.39 1.80 2.11; H 6.01 2.72 2.11"}}, {"copies": 8, "per_nm²": 8.0, "each_further_copy_eV": {"rev-vdW-DF2": -0.9, "r²SCAN+rVV10": -1.06, "optB88-vdW": -1.01, "RPBE": -0.43, "range": "0.63 eV, 74% of their mean size (0.16 eV without RPBE)", "signs": "agree"}, "mean_of_all_copies_eV": {"rev-vdW-DF2": -1.29, "r²SCAN+rVV10": -1.39, "optB88-vdW": -1.37, "RPBE": -0.84}, "in_rev-vdW-DF2": {"copies_by_their_bonds": {"N to 2 Al": 5, "N to 1 Al": 3}, "bonds_to_the_slab_Å": {"N–Al": "1.88 to 2.05"}, "to_the_nearest_other_copy_Å": "3.15 to 3.27", "mean_bader_charge_e": -0.86, "work_function_eV": 2.73, "largest_move_of_a_slab_atom_Å": 0.21, "the_last_copy_is_bonded": "N to 1 Al", "the_last_copy's_wavenumbers_cm-1": "148 184 390 451 485 623 1492 3360 3447", "structure_Å": "N -0.29 7.29 1.47; H 0.37 6.73 2.03; H -0.86 7.85 2.11; N 4.75 2.03 1.41; H 4.24 1.36 2.00; H 5.17 2.77 2.00; N -2.03 4.65 1.46; H -2.75 4.97 2.12; H -1.24 4.27 2.01; N 9.25 0.94 1.50; H 8.59 1.44 2.11; H 10.00 0.54 2.09; N 3.49 7.87 1.50; H 4.15 7.34 2.08; H 2.79 8.29 2.11; N 1.19 4.38 1.98; H 1.88 4.91 2.51; H 1.03 3.51 2.49; N 5.25 5.10 1.90; H 4.38 4.85 2.38; H 5.72 5.81 2.47; N 2.10 0.37 1.91; H 1.61 -0.33 2.47; H 2.02 1.27 2.39"}}, {"copies": 10, "per_nm²": 10.0, "each_further_copy_eV": {"rev-vdW-DF2": -0.69, "r²SCAN+rVV10": -0.8, "optB88-vdW": -0.79, "RPBE": -0.02, "range": "0.78 eV, 136% of their mean size (0.11 eV without RPBE)", "signs": "too near zero to tell"}, "mean_of_all_copies_eV": {"rev-vdW-DF2": -1.17, "r²SCAN+rVV10": -1.27, "optB88-vdW": -1.25, "RPBE": -0.68}, "in_rev-vdW-DF2": {"copies_by_their_bonds": {"N to 2 Al": 5, "N to 1 Al": 5}, "bonds_to_the_slab_Å": {"N–Al": "1.85 to 2.02"}, "to_the_nearest_other_copy_Å": "2.96 to 3.02", "mean_bader_charge_e": -0.84, "work_function_eV": 2.82, "largest_move_of_a_slab_atom_Å": 0.28, "the_last_copy_is_bonded": "N to 2 Al", "the_last_copy's_wavenumbers_cm-1": "254 356 490 675 830 891 1478 3192 3309", "structure_Å": "N -2.53 6.79 1.44; H -3.14 6.14 1.95; H -2.05 7.39 2.12; N 2.78 6.98 1.85; H 2.43 7.85 2.27; H 2.71 6.22 2.53; N -0.14 1.81 1.87; H -0.62 2.40 2.55; H 0.73 1.47 2.27; N 5.14 5.15 1.81; H 4.78 5.91 2.38; H 5.79 4.55 2.31; N 0.14 8.60 1.88; H -0.73 9.00 2.23; H 0.47 7.90 2.54; N 7.58 3.45 1.88; H 7.95 4.17 2.49; H 7.82 2.54 2.28; N 0.03 5.19 1.40; H -0.38 4.49 2.03; H 0.53 5.88 1.98; N 5.04 1.80 1.45; H 4.73 0.99 2.01; H 5.56 2.47 2.03; N 2.56 3.58 1.44; H 2.10 3.01 2.15; H 3.23 4.22 1.91; N 5.36 8.58 1.43; H 5.69 9.39 1.98; H 4.79 7.95 2.01"}}, {"copies": 12, "per_nm²": 12.1, "each_further_copy_eV": {"rev-vdW-DF2": -0.55, "r²SCAN+rVV10": -0.7, "optB88-vdW": -0.64, "RPBE": 0.18, "range": "0.88 eV, 170% of their mean size (0.15 eV without RPBE)", "signs": "differ, but only by RPBE's"}, "mean_of_all_copies_eV": {"rev-vdW-DF2": -1.07, "r²SCAN+rVV10": -1.17, "optB88-vdW": -1.15, "RPBE": -0.54}, "in_rev-vdW-DF2": {"copies_by_their_bonds": {"N to 2 Al": 7, "N to 1 Al": 5}, "bonds_to_the_slab_Å": {"N–Al": "1.88 to 2.00"}, "to_the_nearest_other_copy_Å": "2.82 to 2.94", "mean_bader_charge_e": -0.85, "work_function_eV": 2.64, "largest_move_of_a_slab_atom_Å": 0.72, "the_last_copy_is_bonded": "N to 2 Al", "the_last_copy's_wavenumbers_cm-1": "232 435 475 594 773 903 1481 3135 3366", "structure_Å": "N 0.04 5.27 1.40; H -0.29 4.54 2.05; H 0.47 6.02 1.96; N 4.80 2.19 1.52; H 5.29 3.04 1.81; H 4.33 1.81 2.35; N 5.24 5.36 1.81; H 5.97 4.80 2.26; H 4.40 5.39 2.39; N -0.26 2.11 1.81; H -1.06 2.57 2.25; H 0.08 1.34 2.39; N 2.12 0.30 1.84; H 2.16 1.19 2.33; H 1.43 -0.27 2.33; N 2.65 6.87 1.84; H 3.46 7.26 2.33; H 2.40 6.02 2.34; N 0.76 8.93 1.49; H 1.35 8.25 2.00; H -0.10 9.22 2.00; N 7.60 3.61 1.85; H 7.16 2.96 2.49; H 8.08 4.34 2.40; N 7.36 0.49 1.52; H 7.95 1.27 1.80; H 7.19 -0.09 2.35; N 8.04 6.86 1.40; H 7.49 6.28 2.05; H 8.56 7.54 1.96; N 5.56 8.30 1.38; H 5.30 7.41 1.85; H 5.93 8.94 2.09; N 2.32 3.54 1.38; H 2.77 4.12 2.08; H 1.60 2.96 1.85"}}, {"copies": 13, "per_nm²": 13.1, "mean_of_all_copies_eV": {"rev-vdW-DF2": -0.88, "r²SCAN+rVV10": -0.97, "optB88-vdW": -0.97, "RPBE": -0.34}, "in_rev-vdW-DF2": {"copies_by_their_bonds": {"N to 2 Al": 8, "N to 1 Al": 5}, "bonds_to_the_slab_Å": {"N–Al": "1.89 to 2.00"}, "to_the_nearest_other_copy_Å": "2.68 to 2.91", "mean_bader_charge_e": -0.85, "work_function_eV": 2.51, "largest_move_of_a_slab_atom_Å": 1.59, "the_last_copy_is_bonded": "N to 1 Al", "the_last_copy's_wavenumbers_cm-1": "214 260 393 478 515 695 1526 3369 3472", "structure_Å": "N 7.74 3.62 1.82; H 7.29 2.87 2.34; H 7.60 4.48 2.34; N 7.93 6.61 1.34; H 7.57 5.87 0.69; H 7.49 6.46 2.26; N 2.65 6.88 1.87; H 3.41 7.21 2.46; H 1.96 6.40 2.45; N 7.49 0.60 1.47; H 8.18 1.31 1.71; H 7.25 0.09 2.33; N -2.16 9.49 1.58; H -1.50 8.96 2.18; H -2.62 10.21 2.15; N 5.16 5.37 1.77; H 5.80 4.87 2.39; H 4.24 5.44 2.21; N 4.91 2.31 1.46; H 5.33 3.21 1.73; H 4.48 1.92 2.30; N 5.48 8.20 1.55; H 5.30 7.19 1.74; H 5.54 8.68 2.46; N 0.99 9.22 1.39; H 1.61 8.50 1.82; H 0.27 9.48 2.07; N -0.02 4.83 1.71; H -0.88 4.25 1.77; H 0.45 4.72 2.61; N -0.17 1.87 1.85; H -0.38 0.97 2.29; H -0.74 2.56 2.34; N 2.36 3.49 1.39; H 1.78 2.80 1.90; H 2.78 4.13 2.08; N -0.44 7.47 3.00; H 0.44 7.73 3.44; H -0.98 6.98 3.73"}}, {"copies": 14, "per_nm²": 14.1, "mean_of_all_copies_eV": {"rev-vdW-DF2": -0.66, "r²SCAN+rVV10": -0.74, "optB88-vdW": -0.74, "RPBE": -0.08}, "in_rev-vdW-DF2": {"copies_by_their_bonds": {"N to 2 Al": 9, "N to 1 Al": 5}, "bonds_to_the_slab_Å": {"N–Al": "1.88 to 2.05"}, "to_the_nearest_other_copy_Å": "2.52 to 2.93", "mean_bader_charge_e": -0.85, "work_function_eV": 2.5, "largest_move_of_a_slab_atom_Å": 0.48, "the_last_copy_is_bonded": "N to 1 Al", "the_last_copy's_wavenumbers_cm-1": "243 293 387 451 656 684 1538 3385 3468", "structure_Å": "N -0.27 7.22 1.17; H -0.75 7.50 2.03; H 0.62 6.81 1.51; N 5.11 2.36 1.33; H 4.80 1.88 2.18; H 5.94 2.92 1.62; N 7.26 0.52 1.29; H 7.56 1.29 1.89; H 6.78 -0.15 1.89; N 2.66 1.45 1.41; H 3.26 0.81 1.96; H 1.85 1.70 1.97; N -2.73 8.90 1.32; H -2.02 8.70 2.02; H -3.33 9.64 1.73; N 2.59 6.92 1.79; H 2.18 7.75 2.23; H 2.65 6.17 2.47; N 5.18 8.11 1.48; H 5.44 8.61 2.34; H 4.32 7.57 1.72; N 7.65 6.26 1.66; H 6.87 5.61 1.83; H 7.88 6.69 2.57; N 7.60 3.38 1.77; H 8.38 2.78 2.05; H 7.71 4.23 2.32; N 2.56 4.07 1.41; H 3.32 4.74 1.62; H 2.27 3.66 2.31; N -0.35 1.71 1.83; H -0.99 1.08 2.31; H 0.13 2.27 2.53; N 5.08 5.18 1.79; H 5.16 4.36 2.38; H 5.02 6.02 2.35; N -0.14 4.66 1.51; H -0.59 3.79 1.78; H 0.23 5.09 2.37; N 4.75 -0.36 2.28; H 4.44 -1.02 3.00; H 5.26 0.37 2.78"}}, {"copies": 16, "per_nm²": 16.1, "each_further_copy_eV": {"rev-vdW-DF2": 3.03, "r²SCAN+rVV10": 2.96, "optB88-vdW": 3.17, "RPBE": 3.84, "range": "0.88 eV, 27% of their mean size (0.21 eV without RPBE)", "signs": "agree"}, "mean_of_all_copies_eV": {"rev-vdW-DF2": -0.2, "r²SCAN+rVV10": -0.28, "optB88-vdW": -0.25, "RPBE": 0.41}, "in_rev-vdW-DF2": {"copies_by_their_bonds": {"N to 1 Al": 8, "H to 1 Al (×2); N to 4 Al and 1 Ni": 4, "N to 2 Al": 4}, "bonds_to_the_slab_Å": {"H–Al": "2.01", "N–Al": "1.96 to 2.38", "N–Ni": "2.12"}, "to_the_nearest_other_copy_Å": "2.60 to 2.88", "mean_bader_charge_e": -0.83, "work_function_eV": 2.47, "largest_move_of_a_slab_atom_Å": 0.28, "the_last_copy_is_bonded": "N to 1 Al", "the_last_copy's_wavenumbers_cm-1": "282 380 430 570 585 706 1545 3401 3508", "structure_Å": "N -0.21 1.79 1.97; H -0.93 1.34 2.53; H 0.66 1.75 2.50; N 0.20 8.59 1.97; H 0.92 9.06 2.52; H -0.67 8.65 2.48; N 4.59 8.98 1.97; H 3.86 8.53 2.53; H 5.45 8.94 2.50; N 0.80 6.39 0.59; H 0.94 5.60 1.34; H 0.66 7.17 1.34; N 7.99 1.60 0.59; H 8.13 0.81 1.34; H 7.85 2.38 1.34; N -0.80 3.99 0.59; H -0.66 3.21 1.34; H -0.94 4.78 1.34; N 2.40 8.79 0.59; H 2.54 8.00 1.34; H 2.25 9.57 1.34; N 4.39 4.00 1.36; H 3.79 4.60 1.94; H 4.97 3.42 1.97; N 2.99 6.59 1.97; H 2.26 6.14 2.53; H 3.86 6.54 2.50; N 5.79 1.40 1.97; H 6.51 1.87 2.52; H 4.92 1.46 2.48; N 1.39 4.19 1.97; H 0.66 3.74 2.53; H 2.26 4.14 2.50; N 7.39 3.80 1.97; H 8.11 4.26 2.52; H 6.52 3.85 2.48; N 2.79 1.60 1.36; H 2.19 2.20 1.94; H 3.37 1.02 1.97; N 5.98 6.40 1.36; H 6.57 5.81 1.97; H 5.39 6.99 1.94; N -2.80 8.79 1.36; H -2.22 8.21 1.97; H -3.40 9.39 1.94; N -1.40 6.20 1.97; H -0.68 6.66 2.52; H -2.27 6.25 2.48"}}], "denser_layers": "The search stopped once further copies bound over 3.5 eV more weakly than a lone one on PET-MAD. Beyond 13 in the cell further copies bind over 3.5 eV more weakly than a lone one in rev-vdW-DF2, so those rows are forced packings. A real layer may saturate well before that, or take up more by rebuilding the face further.", "lower_structures": ["In rev-vdW-DF2, with 13 in the cell, a start in which one of the slab's atoms left its site ended 0.31 eV a cell lower, so that layer is at best metastable.", "In rev-vdW-DF2, with 14 in the cell, a start in which one of the slab's atoms left its site ended 0.82 eV a cell lower, so that layer is at best metastable."], "whether_the_methods_agree_on_further_copies": {"margin_eV": 0.05, "on_each_member's_sign": {"agree": 5, "disagree": 1, "too_close_to_tell": 1}, "on_each_pair's_order": {"agree": 21, "disagree": 0}}, "doubts": ["Some of these results are doubtful; see the notes after them."], "notes_on_the_results": {"doubts": ["The layer of 15 has no energy. In DFT two copies joined.", "With 13 in the cell, atoms of the slab move by up to 1.6 Å, which the listed structures don't show. So those energies include a lifting of atoms or a rebuilding of the face, which wasn't searched for itself. They can lie several eV a cell above the lowest, so no further copy's energy is listed between such a row and the next."]}, "run_times": ["a search for a fragment's layers with the learned potential PET-MAD (132 atoms): 4,062 s on 16 vCPUs (Intel Xeon).", "anneals by molecular dynamics, and relaxations with a learned potential, and not DFT, 10 runs (87 to 132 atoms): 86 to 129 s each on one shared H100.", "relaxations with a learned potential, and not DFT, 10 runs (87 to 132 atoms): 1 to 3 s each on one shared H100.", "rev-vdW-DF2 relaxation of a slab in our DFT code, 35 runs (84 to 132 atoms): 35 to 373 s each on 16 vCPUs (AMD EPYC, Intel Xeon).", "rev-vdW-DF2 single point on a slab in our DFT code, with a search for lower electronic states, 11 runs (84 to 132 atoms): 25 to 800 s each on 16 vCPUs (AMD EPYC, Intel Xeon).", "r²SCAN+rVV10 single point on a slab in our DFT code, with a search for lower electronic states, 10 runs (84 to 132 atoms): 97 to 660 s each on 16 vCPUs (AMD EPYC, Intel Xeon).", "optB88-vdW single point on a slab in our DFT code, with a search for lower electronic states, 10 runs (84 to 132 atoms): 37 to 233 s each on 16 vCPUs (AMD EPYC, Intel Xeon).", "RPBE single point on a slab in our DFT code, with a search for lower electronic states, 10 runs (84 to 132 atoms): 32 to 101 s each on 16 vCPUs (AMD EPYC, Intel Xeon).", "rev-vdW-DF2 force constants of an adsorbate by finite differences in our DFT code, 9 runs (87 to 132 atoms): 184 to 540 s each on 16 vCPUs (AMD EPYC, Intel Xeon)."]}